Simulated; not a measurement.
{"property": "core-level binding energies and their shifts (XPS)", "surface": "Ru(0001), with a quarter layer of O in hcp hollows (2×2)", "species": "acetone (acetone), adsorbed whole. Its O is bonded to 1 Ru of the surface.", "structure_from": "r²SCAN+rVV10 in our DFT code relaxed it, after a search with a learned potential. It's the lowest structure found in which the adsorbate stays whole, and its reactions, which may lead lower, weren't searched for. In that functional it lies at -1.26 eV from the clean slab and the free adsorbate.", "series": ["Core levels after adsorption of aldehydes and ketones on Ru(0001), with a quarter layer of O in hcp hollows (2×2), changing the groups on the carbonyl", "Core levels after adsorption of acetone on metals with adsorbed O, changing the metal, with its usual cover of O", "Core levels after adsorption of acetone on the metals, nitrides and oxides that meet in selective deposition, changing the surface", "Core levels after adsorption of acetone on Ru(0001), changing how the surface is ended"], "slab": "The slab was cut from the bulk crystal, with 4 atomic layers. The lowest 2 are held at the bulk's places. Here its cell has 64 Ru, 5 O, 3 C and 6 H in all, on 1.01 nm², which makes 0.99 of the added species per nm².", "definition": "A binding energy is the energy that takes one electron out of that atom's core shell, with the other electrons relaxed and the nuclei held, as in the main line of an X-ray photoelectron spectrum (XPS). It counts from the Fermi level. For a shift from a gas, the clean face's work function is added. A shift is this line less the other, so that a positive one is a higher binding energy. Its initial-state part is the change in the depth of the shell's Kohn–Sham level without a hole, and its final-state part is the rest, which is negative where the hole is better screened. Satellites, multiplets and vibrations are left out.", "method": "Plane-wave PAW DFT in VASP 6.6.1, in r²SCAN, RPBE and PBEsol, all on that one structure, with a cutoff of 450 eV, real-space projectors, Gaussian smearing of 0.15 eV, a shifted 3×3 mesh, and the Coulomb kernel cut off across the vacuum. The PAW files are Ru, O, C and H. Each energy is the difference of two self-consistent total energies, with and without the hole (ΔSCF). The hole is spherical and has no spin, and the rest of the core is frozen. The runs have no spin. The electron goes to the Fermi level. Our own classical correction, for a charge and its mirror image with the calculated dipole, takes out the repulsion of the hole's periodic images. Charges are Bader's, from critic2, and count the hole's own. They're only a rough guide to a shift, since a hole makes its atom's basin swell, and the border between two atoms of one element moves easily. So a species' gain of Bader electrons overstates what the hole draws from the slab, most of all where its atom is bonded to the surface. A bond here is a distance within about 0.4 Å of the sum of two covalent radii.", "scale": "The calculation gives only differences, so each functional is made to match one measured line of each element, which no shift depends on: O 1s at 539.9 eV in H2O gas (as given by Ozaki et al., 2016); C 1s at 290.84 eV in CH4 gas (as given by Wang and Chong, 2025); Ru 3d5/2 at 280 eV from the Fermi level in ruthenium (as given by the X-Ray Data Booklet).", "known_errors": "Our lab check was on faces of metals, clean and with atoms or small molecules. r²SCAN missed 19 measured shifts of the substrate's own top atoms by 0.07 eV on average, or 20% of their mean size (RPBE by 0.06 eV and PBEsol by 0.06 eV), and by 0.1 at most, and had the right sign in 15 of the 15 of 0.2 eV or more. It missed 34 binding energies by 0.20 eV on average, or 0.05% (RPBE by 0.26 eV and PBEsol by 0.27 eV), and by 0.7 at most. In a change of those from one species or surface to another it missed by 0.29 eV, or 23% of the changes' mean size. That met our own marks. On the molecules by which we chose the PAW files, r²SCAN's shifts differed on average from those of all-electron PySCF, whose whole core relaxes, by 0.03 eV for O (2%; 8 molecules; 0.05 eV in the final-state part alone), 0.05 eV for C (1%; 10 molecules; 0.03 eV in the final-state part alone) and 0.34 eV for Ru (5%; 3 molecules; 0.07 eV in the final-state part alone). In tests on Al, Cu or Ru, a line moved by 0.02 eV on average and 0.07 at most with the holes twice as far apart, at the same coverage (6 holes, in PBEsol); by 0.01 eV on average and 0.02 at most with a finer k-mesh (6 holes, in PBEsol); by 0.04 eV on average and 0.14 at most with a cutoff of 600 eV and exact projectors (6 holes, in r²SCAN). At the top of a tall species the holes' distance moved one by 0.11 eV. No thicker slab of a metal was tested. No shift of a surface species from a free molecule was checked against measurements, and such a one also has the error of the face's vacuum level. The lines are for this coverage, and include the field of the species in the other cells. In three PBEsol tests outside metals, a quarter of the coverage moved a line by 0.14 to 0.37 eV, or 14 to 27% of the species' change to the vacuum level. A line also depends on its structure: bonds 0.02 Å shorter moved one molecule's Hf 4f by 0.22 eV.", "substrate": {"about": "Its own lines are of a hole in a supercell of 96 atoms of the bulk crystal, at the slab's calculated lattice. The scales' crystals have lattices of their own, so even a pure metal's line can differ a little from the one that sets its scale.", "binding_energy_eV": {"Ru 3d5/2": {"r²SCAN": 279.99, "RPBE": 280.0, "PBEsol": 279.99}}, "clean_face's_work_function_eV": {"r²SCAN": 5.21, "RPBE": 5.02, "PBEsol": 5.3}, "work_function_with_the_species_in_r²SCAN_eV": 3.82}, "lines": [{"line": "O 1s", "atom": "O1", "which_is": "O in acetone, bonded to C, and to Ru of the surface", "atoms_like_it_with_itself": 1, "bond_lengths_ang": {"C": [1.23], "surface Ru": [2.11]}, "height_over_the_clean_face's_outermost_heavy_atom_ang": 0.9, "binding_energy_eV": {"r²SCAN": 531.96, "RPBE": 531.84, "PBEsol": 532.0}, "shifts": [{"from": "free acetone's O bonded to C", "eV": {"r²SCAN": -0.61, "RPBE": -0.89, "PBEsol": -0.59}, "initial-state_part_in_r²SCAN_eV": 2.69, "final-state_part_in_r²SCAN_eV": -3.3}], "in_r²SCAN": {"bader_charge_without_and_with_the_hole_e": [-1.17, -0.75], "species'_gain_of_bader_electrons_with_the_hole": 0.74, "correction_for_the_hole's_images_already_included_eV": 0.0}}, {"line": "C 1s", "atom": "C2", "which_is": "C in acetone, bonded to O and 2 C", "atoms_like_it_with_itself": 1, "bond_lengths_ang": {"O": [1.23], "C": [1.49, 1.49]}, "height_over_the_clean_face's_outermost_heavy_atom_ang": 2.0, "binding_energy_eV": {"r²SCAN": 285.89, "RPBE": 285.71, "PBEsol": 285.89}, "shifts": [{"from": "free acetone's C bonded to O and 2 C", "eV": {"r²SCAN": -2.6, "RPBE": -2.77, "PBEsol": -2.5}, "initial-state_part_in_r²SCAN_eV": 1.96, "final-state_part_in_r²SCAN_eV": -4.56}], "in_r²SCAN": {"bader_charge_without_and_with_the_hole_e": [0.92, -0.2], "species'_gain_of_bader_electrons_with_the_hole": 1.02, "correction_for_the_hole's_images_already_included_eV": 0.0}}, {"line": "C 1s", "atom": "C3", "which_is": "C in acetone, bonded to 3 H and C", "atoms_like_it_with_itself": 2, "bond_lengths_ang": {"H": [1.09, 1.09, 1.09], "C": [1.49]}, "height_over_the_clean_face's_outermost_heavy_atom_ang": 2.2, "binding_energy_eV": {"r²SCAN": 284.99, "RPBE": 284.95, "PBEsol": 284.87}, "shifts": [{"from": "free acetone's C bonded to 3 H and C", "eV": {"r²SCAN": -0.93, "RPBE": -1.09, "PBEsol": -0.96}, "initial-state_part_in_r²SCAN_eV": 1.35, "final-state_part_in_r²SCAN_eV": -2.28}], "in_r²SCAN": {"bader_charge_without_and_with_the_hole_e": [-0.07, -1.14], "species'_gain_of_bader_electrons_with_the_hole": 0.51, "range_of_the_like_atoms'_initial-state_shifts_from_this_one_eV": [0.0, 0.19], "correction_for_the_hole's_images_already_included_eV": -0.08}}, {"line": "Ru 3d5/2", "atom": "Ru4", "which_is": "surface Ru bonded to 9 Ru, and to O of the species", "atoms_like_it_with_itself": 1, "bond_lengths_ang": {"Ru": "2.58 to 2.73", "species O": [2.11]}, "height_over_the_clean_face's_outermost_heavy_atom_ang": -1.2, "binding_energy_eV": {"r²SCAN": 279.75, "RPBE": 279.77, "PBEsol": 279.8}, "shifts": [{"from": "the substrate's own line", "eV": {"r²SCAN": -0.25, "RPBE": -0.22, "PBEsol": -0.19}, "initial-state_part_in_r²SCAN_eV": -0.21, "final-state_part_in_r²SCAN_eV": -0.04}], "in_r²SCAN": {"bader_charge_without_and_with_the_hole_e": [0.18, -0.12], "correction_for_the_hole's_images_already_included_eV": 0.0}}], "agreement_of_the_functionals": {"shifts_whose_sign_they_agree_on": 4, "shifts_whose_sign_they_disagree_on": 0, "their_mean_span": "0.19 eV, or 18% of the shifts' mean size"}, "clean_face's_top_atoms'_binding_energies_in_r²SCAN_eV": ["O bonded to 3 Ru, 0.0 Å deep: 530.12", "Ru bonded to O and 9 Ru, 1.1 Å deep: 280.10", "Ru bonded to 9 Ru, 1.2 Å deep: 279.49", "Ru bonded to 12 Ru, 3.2 Å deep: 280.20"], "structure": {"about": "In Å, with z along the outward normal. The atoms with lines are numbered, and the rest of the species and the slab's nearest atoms follow.", "cell_ang": [[10.788, 0.0, 0.0], [-5.394, 9.343, 0.0], [0.0, 0.0, 22.0]], "atoms": ["O1 0.00 0.00 0.00", "C2 -0.46 0.26 1.12", "C3 -1.66 1.12 1.32", "Ru4 -0.21 0.18 -2.09", "C 0.23 -0.32 2.31", "H -1.93 1.20 2.37", "H -1.46 2.11 0.90", "H -2.50 0.70 0.74", "H 0.52 0.49 2.99", "H 1.10 -0.89 2.00", "H -0.47 -0.95 2.85", "O -0.19 3.28 -0.90", "Ru -1.57 0.97 -4.14", "Ru -0.20 -1.40 -4.14", "Ru 1.17 0.97 -4.14", "O -2.88 -1.38 -0.90", "Ru -2.91 0.26 -2.06", "Ru -1.63 2.48 -2.06", "Ru -1.47 -2.22 -2.05", "Ru 1.24 2.48 -2.05", "Ru 1.08 -2.22 -2.06", "Ru 2.51 0.27 -2.05", "O 2.50 -1.38 -0.92"]}, "run_times": ["the ground state of a slab in VASP, in PBEsol and then RPBE and then r²SCAN (78 atoms): 1,208 s on 16 vCPUs (Intel Xeon).", "a core hole of a slab in VASP, in PBEsol and then RPBE and then r²SCAN, 4 runs (78 atoms): 1,657 to 2,447 s each on 16 vCPUs (AMD EPYC, Intel Xeon)."]}